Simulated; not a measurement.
{"formula": "NiMnCr2O6", "space_group": "R3", "property": "lattice thermal conductivity", "of": {"temperature_K": 300}, "method": {"name": "the phonons' Boltzmann equation with three-phonon, four-phonon and isotope scattering but none by spins, and wave-like tunnelling between branches, on forces from r²SCAN+U", "program": "The DFT code, phono3py 4.13 and FourPhonon 1.3, with our own scripts for the force constants", "known_error": "In our test of r²SCAN near 300 K on 44 crystals that are bonded in three dimensions, it lay typically 13% above single crystals' measured values and 50% above polycrystals', and one in ten was off by a factor of 2. None of those was a metal or a magnet, or held hydrogen."}, "notes": ["The conductivity is a mean over directions, for the perfect lattice as it is at 0 K, whether or not that survives to this temperature.", "The force constants were fitted to the forces in 142 randomly displaced supercells, with Born charges found by perturbation theory with PBEsol+U, on the crystal as relaxed in that, with a U of 2.8 eV on Cr, 3.9 eV on Mn and 6.2 eV on Ni.", "The forces are those of the ferrimagnetic state that was calculated, at 0 K. Heat that the spins carry is left out, and so is their scattering of phonons. That scattering would lower the lattice's part, above all where the spins are disordered. In our test at 300 K, MnF₂, MnO and MnTe, and NiO and Fe₂O₃ with a U, came out at 0.7 to 1.4 times their measured conductivities, but Cr₂O₃ at 3.4 times.", "The strongest bonds set the cubic forces' share, which says little of a loosely held atom.", "The carriers' medians are weighted by the heat that each mode carries, and that of the free path needn't be the product of the other two. These medians follow whichever modes still carry the heat, so more scattering can raise them.", "Branches are counted from the lowest at each wavevector.", "The phonons' mesh has 1,089 wavevectors, and a listed mode's share of the heat is that of all its equivalent wavevectors together. The modes nearest Γ also stand for the longer waves that the mesh misses, so their shares, and those of the lowest frequencies, depend on the mesh.", "Tunnelling between branches is in the conductivity, and is left out of the shares of the heat and of the medians.", "The grains' walls are taken to scatter every phonon. The values by axis within one grain include tunnelling.", "The crystal is taken as perfectly ordered, and any mixing of its elements on one kind of site, as in a solid solution, would usually lower the conductivity, and greatly if their masses differ widely.", "An element's sites are numbered in the order in which the structure lists them.", "The heat capacity and the diffusivity too are the vibrations' alone.", "Wavevectors q are in the reciprocal axes of the conventional cell.", "The remaining notes are on the crystal's structure and ground state.", "In our tests on oxides, the gap in r²SCAN with a U missed measured ones by 0.5 eV on average, and was about as often too wide as too narrow.", "r²SCAN+U can choose the wrong magnetic order, or give one to a crystal that really has none."], "structure": {"cell": {"a": 4.967, "c": 13.511}, "sites": [["Ni", "3a", 0, 0, 0], ["Mn", "3a", 0, 0, 0.4914], ["Cr", "3a", 0, 0, 0.2943], ["Cr", "3a", 0, 0, 0.7985], ["O", "9b", 0.0098, 0.2988, 0.3969], ["O", "9b", 0.0235, 0.6753, 0.5582]], "relaxed_in": "r²SCAN+U (U = 2.4 eV on Ni, 1.7 eV on Mn and 1 eV on Cr)", "starting_structure": "a calculated one from the Alexandria database"}, "values": {"conductivity_W_per_m_K": 29, "conductivity_by_axis_W_per_m_K": {"a": 29, "b": 29, "c": 29}, "isotopically_pure_conductivity_W_per_m_K": 30, "conductivity_in_100_nm_grains_W_per_m_K": 13, "conductivity_by_axis_within_one_100_nm_grain_W_per_m_K": {"a": 13, "b": 13, "c": 13}, "frequency_below_which_heat_is_carried_in_100_nm_grains_cm-1": {"50%": 134, "90%": 271}, "percent_of_heat_by_the_lowest_three_branches_in_100_nm_grains": 78, "lattice_thermal_diffusivity_mm2_per_s": 9.4, "isochoric_heat_capacity_MJ_per_m3_K": 3.08, "heat_carriers": {"median_free_path_nm": 120, "median_speed_km_per_s": 4.4, "median_lifetime_ps": 23, "percent_of_heat_capacity_that_carries_half_the_heat": 0.72}, "frequency_below_which_heat_is_carried_cm-1": {"50%": 92, "90%": 195}, "percent_of_heat_by_frequency_cm-1": {"0 to 50": 16, "50 to 100": 38, "100 to 150": 25, "150 to 200": 12, "200 to 250": 3, "250 to 300": 4, "over 300": 3}, "percent_of_heat_by_branch": {"1": 39, "2": 22, "3": 29, "4": 2, "5": 1, "6": 1, "7 to 30": 7}, "modes_that_carry_the_most_heat": [{"branch": 3, "at": "q = (1/11, 0, 0)", "equivalent_wavevectors": 6, "frequency_cm-1": 59, "speed_km_per_s": 8.3, "lifetime_ps": 90, "percent_of_heat": 8.2}, {"branch": 1, "at": "q = (1/11, 0, 0)", "equivalent_wavevectors": 6, "frequency_cm-1": 32, "speed_km_per_s": 4.6, "lifetime_ps": 160, "percent_of_heat": 4.6}, {"branch": 1, "at": "q = (1/11, 0, 1/3)", "equivalent_wavevectors": 6, "frequency_cm-1": 47, "speed_km_per_s": 4.3, "lifetime_ps": 180, "percent_of_heat": 4.5}, {"branch": 3, "at": "q = (0, 0, 1/3)", "equivalent_wavevectors": 2, "frequency_cm-1": 64, "speed_km_per_s": 7.7, "lifetime_ps": 110, "percent_of_heat": 3.8}, {"branch": 1, "at": "q = (0, 1/11, 1/3)", "equivalent_wavevectors": 6, "frequency_cm-1": 47, "speed_km_per_s": 4.4, "lifetime_ps": 130, "percent_of_heat": 3.2}, {"branch": 3, "at": "q = (1/11, 1/11, 0)", "equivalent_wavevectors": 6, "frequency_cm-1": 101, "speed_km_per_s": 8.1, "lifetime_ps": 29, "percent_of_heat": 2.0}, {"branch": 3, "at": "q = (1/11, 0, 1/3)", "equivalent_wavevectors": 6, "frequency_cm-1": 89, "speed_km_per_s": 8.0, "lifetime_ps": 23, "percent_of_heat": 1.9}, {"branch": 1, "at": "q = (1/11, 1/11, 0)", "equivalent_wavevectors": 6, "frequency_cm-1": 56, "speed_km_per_s": 4.5, "lifetime_ps": 89, "percent_of_heat": 1.9}], "heat_capacity_weighted_anharmonic_linewidth_percent_of_frequency": 0.61, "cubic_forces_at_classical_thermal_displacements_percent_of_harmonic": 13, "four_phonon_percent_of_heat_carrying_phonons_scattering": 2, "tunnelling_percent_of_conductivity": 1}, "ground_state": {"method": "r²SCAN+U", "program": "dft", "energy_above_hull_meV_per_atom": 9, "magnetic_order": "ferrimagnetic"}, "notes_on_the_results": {"notes": ["The conductivity would be 2% higher without four-phonon scattering, and unchanged in the relaxation-time approximation.", "Our own correction for the longest sound waves, which phono3py's mesh samples poorly, gives 14% of the conductivity.", "By the fitted force constants, the lowest optical mode at Γ is 212 cm⁻¹, moving the atoms mostly along c, with 60% of its kinetic energy on Ni, 23% on Cr (19% on Cr1) and 12% on Mn; and the lowest mode of the waves that double the cell, at q = (0, 1/2, 1), is 153 cm⁻¹, with 38% of its kinetic energy on Ni, 29% on Cr (17% on Cr2 and 12% on Cr1), 22% on O (11% on O2 and 11% on O1) and 11% on Mn. A mode can be low because its atoms are heavy, so these shares needn't show which atom is held most loosely.", "A separate calculation of its harmonic spectrum, by frozen waves, found no imaginary mode at its own wavevectors."]}, "run_times": {"this_property": ["Drawing of randomly displaced supercells: 2 s on 4 vCPUs (AMD EPYC).", "r²SCAN+U single point, 146 runs (spin-polarised): from 10 s (40 atoms, 12 k-points) to 66 s (50 atoms, 50 k-points) on 16 vCPUs, summing to 52 min.", "PBEsol+U single point, 2 runs (10 atoms, spin-polarised): 8 s (98 k-points) and 24 s (432 k-points) on 4 vCPUs (AMD EPYC).", "PBEsol+U relaxation (10 atoms, 98 k-points, spin-polarised, 6 steps): 15 s on 4 vCPUs (AMD EPYC).", "PBEsol+U single point with band energies (10 atoms, 432 k-points, bands at 115 k-points, spin-polarised): 13 s on 16 vCPUs (AMD EPYC).", "PBEsol+U single point with band energies (10 atoms, 432 k-points, bands at 37 k-points, spin-polarised): 26 s on 4 vCPUs (AMD EPYC).", "PBEsol+U DFPT permittivity and Born charges with their ground state (10 atoms, 245 k-points, further k-points of its own for the field's response, spin-polarised): 28 s on 16 vCPUs (AMD EPYC).", "phono3py and FourPhonon, phonon Boltzmann transport with three-phonon scattering and randomly sampled four-phonon processes, after a fit of force constants to given forces (10 atoms, 1,089 three-phonon q-points): 4.5 min on 16 vCPUs (AMD EPYC).", "Together these used 15 vCPU-hours."]}}